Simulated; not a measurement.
{"formula": "Gd3Ga5O12", "space_group": "Ia-3d", "property": "sound speeds, the Debye temperature, and rough estimates of the thermal conductivity", "method": {"name": "Christoffel's equation for sound, starting from the crystal as relaxed in revPBE+D3", "program": "dft", "run_in": "revPBE+D3", "by_quantity": ["Debye temperature, longitudinal speed of sound, transverse speed of sound: revPBE+D3, from the elastic constants"], "in_general": "The elastic constants, from strained cells in the ground state's own method, give the speeds and the Debye temperature. Cahill's model gives the conductivity of a glass, and Slack's formula a rough one for the crystal, with no scattering calculated and the anharmonicity guessed from Poisson's ratio. In our test on 51 measured crystals, with r²SCAN's elastic constants, Slack's was typically off by a factor of 2.6, either way. The ground state's own program gives the stresses. Our own scripts fit the elastic constants to them, and apply the published formulas."}, "structure": {"cell": {"a": 12.431}, "sites": [["Gd", "24c", 0.125, 0, 0.25], ["Ga", "16a", 0, 0, 0], ["Ga", "24d", 0.375, 0, 0.25], ["O", "96h", 0.0282, 0.0552, 0.6495]], "relaxed_in": "revPBE+D3", "starting_structure": "a measured one from the Crystallography Open Database"}, "values": {"longitudinal_sound_speed_of_a_polycrystal_in_km/s": 6.1, "shear_sound_speed_of_a_polycrystal_in_km/s": 3.34, "Debye_mean_of_the_sound_speeds_in_km/s": 3.72, "highest_sound_speed_in_any_direction_in_km/s": 6.14, "lowest_sound_speed_in_any_direction_in_km/s": 3.25, "acoustic_impedance_of_a_polycrystal_in_MRayl": 42.7, "Debye_temperature_from_the_elastic_constants_in_K": 483, "least_lattice_thermal_conductivity_at_300_K_by_Cahill's_model_in_W/(m_K)": 1.15, "lattice_thermal_conductivity_at_300_K_by_Slack's_formula_in_W/(m_K)": 2.6}, "notes_on_the_results": {"notes": ["Sound, from the elastic constants by the DFT code's revPBE+D3: in a polycrystal 6.10 km/s lengthwise and 3.34 in shear, from a bulk modulus of 156 GPa, a shear modulus of 77.9 GPa and a density of 7.00 g/cm³. Its acoustic impedance is 42.7 MRayl.", "The three waves' speeds in km/s are 6.04, 3.39 and 3.39 along a. Over all directions they range from 3.25 to 6.14.", "Debye temperature: 483 K, from a mean speed of 3.72 km/s, which is over the single crystal's directions and weights the slowest waves most.", "Cahill's model gives 1.15 W/(m K) at 300 K for the conductivity that its lattice would have as a glass, which is roughly the least that it could have.", "Slack's formula gives 2.6 W/(m K) at 300 K, for 80 atoms in the primitive cell and a Grüneisen parameter of 1.69, which is only guessed from Poisson's ratio, 0.29. No scattering of phonons was calculated."]}, "run_times": {"this_calculation": ["revPBE+D3 relaxation in a fixed cell for the elastic constants, 5 runs (80 atoms, 3×3×3 k-mesh, spin-polarised): from 3.6 min (3 steps) to 44 min (5 steps) on 16 vCPUs, summing to 96 min."]}}